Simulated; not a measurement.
{"step": "Al(dmap)* → Al* + dmap*", "abbreviations": {"dmap": "1-dimethylamino-2-propoxide, C5H12NO"}, "face": "θ-CuAl₂(101)", "about": "Part of a network of reactions for the thermal atomic layer deposition of CuAl2 on itself. The slab was cut from the crystal at rev-vdW-DF2's lattice (a = 6.044, c = 4.870 Å), and is 6.3 Å thick, with its lowest 42% of atoms held and Al and Cu outermost. In rev-vdW-DF2 its surface energy is 20% above that of the lowest face that was tried, (001), at chemical potentials midway between those of the film's equilibria with its two neighbouring solids. In rev-vdW-DF2's tests of this slab with Cl, CO and an adatom, a finer k-mesh than the energies' moved an energy of adsorption by up to 0.03 eV (2.5%), a wider cell (where the site was the same) by 0.01 eV (1.1%), and more held layers by 0.11 eV (10.4%), where the percentages are of those energies' mean size. By rev-vdW-DF2's static energies this ending would take up more Al even at the film's Al-poor limit, so a lone fragment here binds to a face that would probably be partly covered. The film is taken to be this form of the crystal, though it may grow in another, or be amorphous.", "method": "Plane-wave PAW DFT in our DFT code. rev-vdW-DF2 made the structures and vibrations, from starts that learned potentials proposed, and r²SCAN+rVV10, optB88-vdW and RPBE are single points on those structures. optB88-vdW is close kin to rev-vdW-DF2, so their agreement shows little, and RPBE has no dispersion, so it binds large fragments too weakly. A star marks what is adsorbed. Each fragment is alone in its cell on a clean face, where a film that grows is crowded and rough. Energies are electronic, with no zero-point energy unless they say so. The slab is Al48Cu24, with its lowest 30 atoms held, in a cell of 1.41 nm² by 25 Å, with a dipole correction. Its k-mesh is 2×2 shifted for structures and 3×3 shifted for energies, which are extrapolated from a Gaussian smearing of 0.2 eV. Each energy had a search for lower electronic states. rev-vdW-DF2's also tested for a magnet, and the other methods have spin only where it found one. Wavenumbers are with the slab held still, so by the reduced mass the stretch of a bond to one of its atoms is too low, by up to about half where that atom is much the lighter. Reactants and products are each at their lowest found, and apart, from runs that aren't among those timed here. Atoms count as bonded within 1.22 times the sum of their covalent radii plus 0.1 Å, and hollows of different stacking aren't told apart.", "search": "The learned potential PET-MAD began 32 scans, and refined the lowest, which it also tried at 24 other places. Another learned potential climbed from 32 copies of the lowest tops. DFT tried 3 of the lowest paths, and a lower one may exist. Moves between sites and conformers are taken to be faster than the step. One calculator jumped between all these structures, which is the likely cause of any warning on its trajectory's energy.", "known_errors": ["Against 15 barriers of small molecules on Ru, Rh, Ir and NiAl, derived from measurements (three are those of functionals that match molecular beams, one of them RPBE), the mean absolute error was 0.41 eV (46% of the mean size) in rev-vdW-DF2, 0.50 (55%) in r²SCAN+rVV10, 0.35 (39%) in optB88-vdW and 0.16 (18%) in RPBE. On average rev-vdW-DF2 put the 7 from the gas 0.56 eV (77%) too low, the 5 splittings on the surface 0.29 eV (31%) too low and the 3 recombinations 0.28 eV (22%) too high. In rev-vdW-DF2, 29 differences between them of over 0.2 eV (0.87 on average) were 58% off, and 86% had the right sign. So rev-vdW-DF2 missed our pass mark (0.2 eV and 25%, with differences under 50% off and 85% right in sign). RPBE met it. Trends between faces are barely tested. No measured case had a halogen, a precursor or a large ligand, or was on Mo or a silicide.", "In all 26 whole reactions that were checked against tabulated enthalpies (of metal halides, carbonyls and RuO₄), all four methods put the way from the gaseous precursor to the film too far uphill, by a mean 1.6 to 1.9 eV a molecule (47% to 57% of the mean size). Their spread doesn't show this error, and how it's shared among the steps is unknown.", "A random 162 steps were searched again on PET-MAD alone, about three times as hard and from another seed. In rev-vdW-DF2 its top was over 0.1 eV lower (about 14% of a typical barrier) in 24, and that much higher in 11. Only 10 of the lower ones were converged saddles that lead to the products, and those were at most 0.5 eV lower.", "As a test of the program alone, VASP made r²SCAN+rVV10 single points on the same structures for 1099 steps of smaller fragments without spin. Its barriers differed from our DFT code's by a mean 0.004 eV (0.6% of their mean size), and by at most 0.03."], "outcome": "The top is a saddle that was converged on DFT's forces, with a negative curvature along its mode. DFT relaxations from its two sides gave the structures before and after it. Those could stop at 0.05 eV/Å, so either may be a shelf and no true minimum.", "top_above_the_reactants_eV": {"rev-vdW-DF2": 1.07, "r²SCAN+rVV10": 1.21, "optB88-vdW": 1.04, "RPBE": 0.95, "range": "0.26 eV, 24% of their mean size (0.17 eV without RPBE)"}, "reaction_energy_eV": {"rev-vdW-DF2": 0.37, "r²SCAN+rVV10": 0.49, "optB88-vdW": 0.34, "RPBE": 0.58, "range": "0.24 eV, 54% of their mean size (0.15 eV without RPBE)", "signs": "agree"}, "rates": {"about": "By transition-state theory, at kT/h over the highest in free energy of the top and the two sides, with no tunnelling, diffusion or count of equivalent paths. Where two fragments meet, a constant is per site, and is to be multiplied by both coverages. The adsorbate's atoms vibrate harmonically on a rigid slab, with imaginary modes and those under 50 cm⁻¹ raised to that, which understates the entropy of what is loosely bound.", "°C": [200, 300, 400], "forward": {"rev-vdW-DF2_zero_point_change_to_the_top_eV": -0.06, "rev-vdW-DF2_prefactor_over_the_top_at_300_°C_per_s": "1.0e+13", "log10_rate_constant_per_s": {"rev-vdW-DF2": [2.2, 4.1, 5.5], "r²SCAN+rVV10": [0.7, 2.9, 4.4], "optB88-vdW": [2.5, 4.4, 5.7], "RPBE": [3.5, 5.2, 6.4], "range": [2.8, 2.3, 2.0], "range_without_RPBE": [1.8, 1.5, 1.3]}}, "backward": {"rev-vdW-DF2_zero_point_change_to_the_top_eV": -0.04, "rev-vdW-DF2_prefactor_over_the_top_at_300_°C_per_s": "1.2e+13", "log10_rate_constant_per_s": {"rev-vdW-DF2": [6.0, 7.3, 8.2], "r²SCAN+rVV10": [5.7, 7.0, 8.0], "optB88-vdW": [5.9, 7.2, 8.1], "RPBE": [9.5, 10.1, 10.6], "range": [3.8, 3.1, 2.6], "range_without_RPBE": [0.3, 0.3, 0.2]}}}, "in_rev-vdW-DF2": {"apart": {"Al(dmap)*": "Al to 4 Al and 1 Cu; O to 1 Al", "Al*": "Al to 5 Al and 1 Cu", "dmap*": "O to 2 Al; N to 1 Al"}, "along_the_path": {"before": {"eV_against_the_top_on_the_structures_mesh": -0.42, "parting_Al1–N12_Å": 2.13, "bonded": "Al to 5 Al and 1 Cu; O to 1 Al and 1 Cu"}, "top": {"eV_against_the_top_on_the_structures_mesh": 0.0, "parting_Al1–N12_Å": 3.16, "bonded": "Al to 5 Al and 1 Cu; O to 1 Al and 1 Cu"}, "after": {"eV_against_the_top_on_the_structures_mesh": -0.56, "parting_Al1–N12_Å": 3.96, "bonded": "Al to 5 Al and 1 Cu; O to 1 Al and 1 Cu; N to 1 Al"}}, "at_the_top": {"bonds_to_the_slab_Å": {"Al1–Cu(s)": [2.5], "Al1–Al(s)": [2.63, 2.72, 2.72, 2.79, 2.88], "O8–Al(s)": [1.79], "O8–Cu(s)": [2.11]}, "own_bonds_Å": {"C2–C6": 1.52, "C6–O8": 1.43, "C6–C9": 1.53, "C9–N12": 1.46, "N12–C13": 1.46, "N12–C17": 1.46}, "bader_charge_e": -0.66, "bader_charges_e": {"Al1": 0.16, "C2": 0.02, "C6": 0.51, "O8": -1.33, "C9": 0.33, "N12": -0.98, "C13": 0.32, "C17": 0.33}, "work_function_eV": {"clean": 4.6, "with_it": 3.81}, "d_band_centre_of_the_bonded_atoms_when_clean_eV": -3.3, "largest_move_of_a_slab_atom_Å": 0.23, "wavenumbers_cm-1": "15 51 60 71 101 130 157 182 194 205 235 244 250 268 274 363 382 409 472 507 548 823 852 899 930 1023 1032 1057 1074 1080 1110 1140 1184 1248 1268 1295 1313 1348 1358 1392 1409 1425 1427 1432 1438 1442 1444 1455 2827 2837 2846 2878 2937 2956 2963 2971 3003 3006 3012 3014", "structure_Å": "Al1 0.00 0.00 0.68; C2 -2.23 -4.50 3.03; H3 -1.76 -5.29 2.43; H4 -3.32 -4.54 2.86; H5 -2.03 -4.71 4.10; C6 -1.68 -3.14 2.64; H7 -0.59 -3.12 2.84; O8 -1.87 -2.94 1.24; C9 -2.36 -2.02 3.42; H10 -2.40 -2.28 4.50; H11 -3.40 -1.95 3.06; N12 -1.72 -0.71 3.23; C13 -0.51 -0.58 4.03; H14 -0.74 -0.62 5.12; H15 -0.03 0.39 3.81; H16 0.20 -1.37 3.79; C17 -2.64 0.39 3.47; H18 -2.14 1.35 3.25; H19 -2.99 0.42 4.53; H20 -3.51 0.31 2.81; Al(s) 0.27 0.31 -2.01; Al(s) 1.31 -2.13 -0.73; Al(s) -1.73 1.74 -0.66; Cu(s) 2.31 0.19 -0.25; Al(s) -2.11 -1.50 0.20; Al(s) 1.03 2.40 -0.05; Cu(s) -0.69 -3.82 -0.27"}}, "doubts": ["Some of these results are doubtful; see the notes after them."], "notes_on_the_results": {"doubts": ["On a rigid slab the saddle has no imaginary mode, so its lowest one is left out of the rates."]}, "run_times": ["a search for a fragment's poses with the learned potential PET-MAD (92 atoms): 801 s on 16 vCPUs (Intel Xeon).", "a search for a step's saddles with the learned potential PET-MAD (92 atoms): 2,937 s on 16 vCPUs (Intel Xeon).", "rev-vdW-DF2 search for a saddle and its ends in our DFT code, with the learned potential PET-MAD choosing the steps, 2 runs (92 atoms): 456 to 520 s each on 16 vCPUs (AMD EPYC).", "rev-vdW-DF2 relaxation of a slab in our DFT code (72 atoms): 53 s on 16 vCPUs (Intel Xeon).", "rev-vdW-DF2 single point on a slab in our DFT code, with a search for lower electronic states, 3 runs (72 to 92 atoms): 18 to 295 s each on 16 vCPUs (AMD EPYC, Intel Xeon).", "r²SCAN+rVV10 single point on a slab in our DFT code, with a search for lower electronic states, 2 runs (72 to 92 atoms): 160 to 322 s each on 16 vCPUs (AMD EPYC, Intel Xeon).", "optB88-vdW single point on a slab in our DFT code, with a search for lower electronic states, 2 runs (72 to 92 atoms): 32 to 155 s each on 16 vCPUs (Intel Xeon).", "RPBE single point on a slab in our DFT code, with a search for lower electronic states, 2 runs (72 to 92 atoms): 27 to 82 s each on 16 vCPUs (AMD EPYC, Intel Xeon).", "searches for saddles and their ends with a learned potential, and not DFT (92 atoms): 32 s on one shared H100.", "rev-vdW-DF2 force constants of an adsorbate by finite differences in our DFT code, 4 runs (92 atoms): 577 to 1,460 s each on 16 vCPUs (AMD EPYC, Intel Xeon)."]}